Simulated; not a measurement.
{"formula": "CaLaAgGe", "space_group": "F-43m", "property": "band gap", "method": {"name": "HSE06, without phonons or spin–orbit coupling", "program": "dft", "known_error": "In our tests HSE06 closed several narrow gaps, of up to 0.3 eV, and an optical one of 0.75 eV. A zero can also be false where the real crystal has a lower symmetry."}, "values": {"band_gap_eV": 0.0}, "structure": {"cell": {"a": 7.434}, "sites": [["Ca", "4a", 0, 0, 0], ["La", "4b", 0.5, 0.5, 0.5], ["Ag", "4c", 0.25, 0.25, 0.25], ["Ge", "4d", 0.75, 0.75, 0.75]], "relaxed_in": "r²SCAN", "starting_structure": "a calculated one from the Alexandria database"}, "ground_state": {"method": "r²SCAN", "program": "dft", "energy_above_hull_meV_per_atom": 65, "band_gap_eV": 0.0, "magnetic_order": "none"}, "notes_on_the_results": {"notes": ["The valence and conduction bands overlap, by at least 0.54 eV."]}, "run_times": {"this_property": ["HSE06 single point with band energies (4 atoms, 5×5×5 k-mesh, bands at 7 k-points): 15 s on 16 vCPUs (AMD EPYC)."]}}